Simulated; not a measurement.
{"formula": "MoAl12", "space_group": "Im-3", "property": "vacancy", "of": {"defect": "Al vacancy", "charge": 0}, "method": {"name": "r²SCAN supercell, relaxed in a fixed cell", "program": "dft", "known_error": "In 25 pure metals the vacancy's energy was 0.3 eV from the measured one on average and up to 1.1 eV off; no alloy or metallic compound was checked, and of magnetic compounds only two oxides, whose O vacancies were 0.3 and 0.9 eV too high."}, "notes": ["It is in a supercell of 52 atoms that repeats every 10.7 Å."], "caution": "Some of these results are doubtful; see the notes after them.", "structure": {"cell": {"a": 7.536}, "sites": [["Mo", "2a", 0, 0, 0], ["Al", "24g", 0, 0.1868, 0.3073]], "relaxed_in": "r²SCAN", "starting_structure": "a calculated one from the Materials Project"}, "values": {"formation_energy_with_its_atom_put_in_its_element_eV": 1.79, "the_same_with_no_atom_moved_eV": 1.92, "element_as": "fcc Al (space group Fm-3m)", "change_of_net_moment_muB": 0.0}, "ground_state": {"method": "r²SCAN", "program": "dft", "energy_above_hull_meV_per_atom": 15, "magnetic_order": "none"}, "notes_on_the_results": {"notes": ["Relaxing moves the nearest atoms: 1 Mo by 0.07 Å outwards; 10 Al by between 0.11 Å inwards and 0.03 Å outwards.", "A learned potential (PET-OMat) gave DFT its first guess, and found no other low minimum by pushing the atoms around this vacancy.", "The crystal lies above a mixture that has elemental Al, so Al's chemical potential in it may be above the element's, which would raise the energy by as much."]}, "run_times": {"this_property": ["The learned potential PET-OMat, relaxations of a supercell with a vacancy (51 atoms, 1 defect position): 27 s on 16 vCPUs (AMD EPYC).", "r²SCAN relaxation in a fixed cell, 2 runs (16 k-points, 4 steps): 11 s (52 atoms) and 23 s (51 atoms) on 16 vCPUs (AMD EPYC).", "r²SCAN single point, 4 runs (51 atoms): from 12 s (16 k-points) to 1.9 min (6×6×6 k-mesh) on 16 vCPUs (AMD EPYC), summing to 3.0 min.", "r²SCAN single point, 2 runs (13 atoms): 4 s (4×4×4 k-mesh) and 10 s (864 k-points) on 4 vCPUs (AMD EPYC).", "Together these used 66 vCPU-minutes.", "Its runs, timed or not, include those on the perfect crystal, but not any shared ones behind its element's energy."]}}